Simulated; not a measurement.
{"formula": "BaZr(BO3)2", "space_group": "R-3c", "property": "band gap under pressure", "method": {"name": "r²SCAN, from cells of slightly less and more volume with the shape and atoms relaxed, at 0 K", "program": "dft", "known_error": "In our tests of r²SCAN on nine mostly stiff crystals without moments, the gap's dE/d ln V was on average 1.0 eV from the measured one and its dE/dP 7 meV per GPa, though a soft crystal's error per GPa can be many times that."}, "notes": ["The remaining notes are on the crystal's structure and ground state.", "The gap in r²SCAN is typically 20 to 30% too narrow, by our tests."], "caution": "Some of these results are doubtful; see the notes after them.", "values": {"gap_slope_with_pressure_meV_per_GPa": 6.3, "gap_slope_with_log_volume_eV": -0.55, "least_direct_gap_slope_with_log_volume_eV": -0.55, "hydrostatic_bulk_modulus_GPa": 86.3}, "structure": {"cell": {"a": 5.173, "c": 34.043}, "sites": [["Ba", "6a", 0, 0, 0.25], ["Zr", "6b", 0, 0, 0], ["B", "12c", 0, 0, 0.1309], ["O", "36f", 0.0347, 0.459, 0.2968]], "relaxed_in": "r²SCAN", "starting_structure": "a measured one from the Crystallography Open Database"}, "ground_state": {"method": "r²SCAN", "program": "dft", "energy_above_hull_meV_per_atom": 0, "band_gap_eV": 4.86, "magnetic_order": "none"}, "notes_on_the_results": {"notes": ["With 2% less and more volume (steps of 0.02 in ln V), and the shape and atoms relaxed, the pressure changes by +1.80 and −1.65 GPa, which is a bulk modulus of 86.3 GPa. Each 1% of volume changes a by 0.10% and c by 0.80%.", "The r²SCAN gap changes by +9 meV when squeezed and by −12 meV when stretched, so dE/d ln V is −0.55 eV and dE/dP is 6.3 meV per GPa.", "The gap stays direct, so the least direct gap has nearly the same slope.", "A slope of under 1 eV in the volume is within the method's error, so even its sign is unsure."]}, "run_times": {"this_property": ["r²SCAN relaxation in a fixed cell, 5 runs (20 atoms, 196 k-points): from 8 s (1 step) to 42 s (7 steps) on 16 vCPUs, summing to 1.9 min.", "r²SCAN single point with band energies, 3 runs (20 atoms, 49 k-points, bands at 25 k-points): 12 to 27 s each on 4 vCPUs (Intel Xeon), summing to 54 s.", "Together these used 35 vCPU-minutes."]}}